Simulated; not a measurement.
{"formula": "AgMg2AlTe4", "space_group": "I-42m", "property": "point defect", "of": {"defect": "Li on Mg's site"}, "method": {"name": "r²SCAN+rVV10 supercell at one k-point, searched from several starting structures in PBEsol, corrected for its size, and set against HSE06's band edges", "program": "VASP 6.6.1, with our DFT code for the band edges and the permittivity, and pydefect 0.10.1 for the correction", "known_error": "Twenty-four acceptors' levels were 0.26 eV from measured ones on average, and mostly too deep, and localised holes were up to 0.8 eV too deep; formation energies were 0.5 eV off for Schottky and Frenkel pairs, nearly all in halides, and a like calculation of neutral oxygen vacancies was 0.8 eV off."}, "notes": ["Charges from +1 to −1 were calculated, in a supercell of 48 atoms whose images lie 11.9 Å apart. There, at one mean-value k-point, away from Γ, VASP relaxed nine defect structures with PBEsol, and then, with r²SCAN+rVV10, the best at each charge that the defect held. A relaxation stops, often at its first step in the second functional, once it is predicted to gain under 4 meV more in the first or 8 meV in the second, and that gain is counted. One that runs out of steps may have up to 50 meV left. The size correction (after Kumagai and Oba) uses a static permittivity of 8.0 to 8.1 by axis.", "The remaining notes are on the crystal's structure and ground state.", "r²SCAN+rVV10 puts Cu's and Ag's filled d levels too high, so such a compound's gap is typically 0.6 to 1.1 eV too narrow, and can close.", "With spin–orbit coupling a gap in r²SCAN+rVV10 is usually too narrow, so it needn't be nearer the real one than the gap without."], "caution": "Some of these results are doubtful; see the notes after them.", "structure": {"cell": {"a": 6.402, "c": 12.414}, "sites": [["Ag", "2a", 0, 0, 0], ["Mg", "4d", 0, 0.5, 0.25], ["Al", "2b", 0, 0, 0.5], ["Te", "8i", 0.2378, 0.2378, 0.3794]], "relaxed_in": "r²SCAN+rVV10", "starting_structure": "a calculated one from the Alexandria database"}, "values": {"host_band_gap_eV": 2.68, "stable_charges": [0, -1], "further_charges_may_be_stable": true, "transition_levels": [{"charges": "0/-1", "above_valence_band_eV": 0.48, "below_conduction_band_eV": 2.2, "kind": "hole localised at the defect"}], "formation_energy_with_fermi_level_at_valence_band_top_eV": {"0": 0.86, "-1": 1.34}, "formation_energy_with_fermi_level_in_mid_gap_eV": 0.0, "growth_for_these_energies": {"favours_the_defect": "most", "chemical_potentials_from_elements_at_0_K_eV": {"Li": -1.79, "Mg": -1.97}, "in_equilibrium_with": ["the phases into which the crystal would decompose, in its place", "solid MgTe from the Materials Project", "solid AgAlTe₂ from the Materials Project", "solid Ag₂Te from the Materials Project", "solid MgTe₂ from the Materials Project", "solid LiAlTe₂ from the Materials Project"]}, "unpaired_electrons": {"0": 1, "-1": 0}}, "ground_state": {"method": "r²SCAN+rVV10", "program": "our DFT code", "energy_above_hull_meV_per_atom": 6, "magnetic_order": "none"}, "notes_on_the_results": {"notes": ["Aligned by the mean electrostatic potential, HSE06's valence-band top lies 0.31 eV below r²SCAN+rVV10's, and its conduction-band bottom 0.07 eV above r²SCAN+rVV10's, whose gap is 2.30 eV with the supercell's settings. These values leave out spin–orbit coupling, which narrows the ground state's gap by 0.19 eV. Unless it is said below, a deep level stays put while those edges move, so its depth changes by that edge's shift.", "At the level (0/−1) the hole is localised on and around one Te (one with 1 Ag, 1 Al, 1 Li and 1 Mg neighbours). Its energy is taken from the orbital that it empties, in the distorted cell with that orbital filled, since r²SCAN would spread it out, and moves with the valence-band top from r²SCAN to HSE06. In our tests holes that spread this far over their neighbours came out 0.2 to 0.3 eV too deep in a cell of the usual size. It isn't known whether the defect can turn positive, since no starting structure put a second hole into the first one's distortion.", "At a charge of −1, it has 4 Te at 2.71 Å, where Mg had 4 Te at 2.78 Å. At a charge of 0 the defect has the localised hole. 27% of its orbital is on one Te, with 21% on one Ag and 13% on another Te, up to 4.4 Å away. The first Te's bond to Al, of 2.59 Å, lengthens by 0.04 Å, its bond to Li, of 2.71 Å, lengthens by 0.14 Å, its bond to Mg, of 2.75 Å, lengthens by 0.06 Å, and its bond to Ag, of 2.79 Å, hardly changes.", "These energies put the crystal 6 meV per atom above its competing phases of other formulas, which is within the functional's error, so it is taken as level with them, which narrows the chemical potentials' range or fixes them.", "The following capture's numbers are only for information, and aren't settled, since the carrier is loosely trapped, and in GaN such a one's emission came out 0.8 eV too low. At a charge of 0 the defect can capture an electron from the conduction-band bottom, which frees 2.20 eV. The atoms then move, by 2.9 amu^½ Å in mass-weighted distance, and give 0.17 eV to phonons, so the emission peaks at 2.03 eV. Of that relaxation, 0.06 eV is the correction for the cell's size, mostly for the ions' polarisation beyond it. The motion and its forces are only those within the cell. By the forces that set off that motion, the phonons' mean energy is 30 meV, and so the Huang–Rhys factor is 5.7. That makes the band 0.17 eV wide at half its height in the cold, and 0.23 eV at 300 K. The two states' parabolas cross 6.1 eV up, which is the classical barrier to capture without light. Any error in HSE06's gap passes into these energies.", "With the Fermi level less than 1.34 eV below the conduction-band bottom its energy is below zero, so it would form until it had pushed the Fermi level back.", "Only the nearest neighbours are listed, so longer bonds may be left out. HSE06 often makes so wide a gap too narrow, by a few tenths of an eV or, in the widest, by over 2 eV, so levels may lie further from one edge or both than is given, and one just inside the true gap may be missed. The edges' error also passes into the formation energies of charged states, and of those with a shallow or localised carrier."]}, "run_times": {"this_property": ["Our DFT code, r²SCAN single point, 2 runs (8 atoms): 10 s (36 k-points) and 26 s (147 k-points) on 4 vCPUs.", "Our DFT code, r²SCAN single point with band energies, 3 runs (8 atoms): from 5 s (75 k-points, bands at 4 k-points) to 17 s (36 k-points, bands at 39 k-points) on 4 vCPUs (Intel Xeon 6975P-C), summing to 30 s.", "Our DFT code, HSE06 single point with band energies (8 atoms, 75 k-points, bands at 3 k-points): 78 s on 16 vCPUs (AMD EPYC).", "Our DFT code, r²SCAN DFPT Γ-point phonons, permittivity and Born charges with their ground state (8 atoms, 75 k-points, 7×7×7 k-mesh for the density and further k-points of its own for the field's response): 43 s on 16 vCPUs (AMD EPYC).", "pydefect, finite-size charge corrections, 15 runs: 2 to 4 s each on 4 vCPUs (AMD EPYC), summing to 34 s.", "Its runs, timed or not, include those on the perfect crystal, and any on an element, but not those behind its hull of competing phases."]}}